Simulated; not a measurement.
{"formula": "Y8SiSe4S3", "space_group": "R-3m", "property": "optical response and colour of a metal", "method": {"name": "r²SCAN", "program": "dft", "known_error": "In our tests on 21 metals, its reflectance near 633 nm missed the measured one by 4 percentage points in the median, but by 19 to 28 in copper, TiN and AuAl₂, and in an earlier test by 38 in VN."}, "notes": ["The spectrum is that of independent particles, without local fields or spin–orbit coupling. The free electrons' damping isn't calculated, but taken as 0.1 eV. The transitions between bands are smeared by 0.1 eV, and their lifetimes, which would smooth peaks and dips, are left out.", "A reflectance is a flat surface's at normal incidence, and the colour is that of its mirror reflection in daylight. They and ε are means over polarisations. The film is free-standing and has that mean ε, and the sunlight is AM1.5G. The sphere is far smaller than the wavelength, and a value for a range is a mean over photon energy.", "The lowest plasmon is taken as the first energy at which ε₁ rises through zero with an ε₂ under 2, or under 5 if that zero is sharp. The strongest peak of energy loss can lie far higher. Over 8 eV ε₁ often grazes zero, so the plasmon can be many eV wide, and another zero could have counted. Its energy hasn't been tested against measurement."], "values": {"unscreened_plasma_energy_of_free_electrons_eV": 3.74, "least_unscreened_plasma_energy_over_polarisations_eV": 3.08, "polarisation_of_plasmon_and_onset": "across c", "lowest_plasmon_eV": 17.11, "interband_onset_eV": null, "reflectance_percent": {"450 nm": 21, "550 nm": 25, "633 nm": 41, "650 nm": 48}, "permittivity_at_633_nm": {"ε1": -1.6, "ε2": 3.6}, "interband_ε2": {"0.5 eV": 43, "0.75 eV": 12, "1 eV": 17, "1.25 eV": 11, "1.5 eV": 6.4, "2 eV": 3.5, "3 eV": 4.0, "5 eV": 6.1}, "plasmonic_quality_−ε1/ε2_at_633_nm": 0.44, "colour_CIELAB": {"L*": 59, "a*": 8, "b*": 9, "C*": 12}, "sunlight_absorbed_by_an_opaque_piece_percent": 46, "daylight_through_a_10_nm_film_percent": 65, "width_of_hyperbolic_range_eV": 0.0, "absorption_of_a_small_sphere_in_water_um2_per_um3": {"400 to 700 nm": 32, "700 to 1350 nm": 12}, "mean_interband_ε2_from_800_to_2500_nm": 15}, "structure": {"cell": {"a": 8.004, "c": 19.969}, "sites": [["Y", "6c", 0, 0, 0.2576], ["Y", "18h", 0.1656, 0.8344, 0.0766], ["Si", "3a", 0, 0, 0], ["Se", "3b", 0, 0, 0.5], ["Se", "9d", 0.5, 0, 0.5], ["S", "9e", 0.5, 0, 0]], "relaxed_in": "r²SCAN", "starting_structure": "a calculated one from the Alexandria database"}, "ground_state": {"method": "r²SCAN", "program": "dft", "energy_above_hull_meV_per_atom": 3, "magnetic_order": "none"}, "notes_on_the_results": {"notes": ["The free electrons' plasma energy is 3.74 eV (4.0 across c and 3.1 along c). The plasmon is given for light polarised across c, where the crystal conducts best. That polarisation's ε₁ first rises through zero at 2.10 eV, but with an ε₂ of 2.8 that is too damped to count as a plasmon. With such a loss a zero counts only if its width is under a fifth of its energy, and this one's width is 0.61 eV. The lowest zero that is sharp, or has little loss, is the plasmon at 17.11 eV.", "Up to 8 eV, the mean ε₂ of the transitions between bands has local peaks of 19 at 1.1 eV, 4.7 at 2.4 eV and 8.0 at 5.7 eV. For light polarised across c, the ε₂ of the transitions between bands is already over 1 at 0.3 eV, the lowest energy that is looked at, so no onset is given. A clear window, in which it stays under 1 just above the plasmon, is looked for only where the plasmon lies under 5 eV.", "Between 0.5 and 5 eV, a small sphere of it in water absorbs with its most prominent peak at 1.84 eV, where its cross-section for each volume is 63 μm² per μm³ and ε is −3.2 + 2.4i. The sphere's plasmon needs ε₁ near −3.5 and a small ε₂.", "From 0.75 eV to 1.09 eV, ε₁ is negative for one polarisation and positive for another, and that is the widest of several such stretches. But to count as hyperbolic it has to be larger in size than ε₂ in both, and no such range is 0.05 eV wide. Within that stretch it comes nearest at 0.88 eV, where ε is −36 + 12i across c and 15 + 15i along c."]}, "run_times": {"this_property": ["r²SCAN single point with independent-particle optics (16 atoms, 6×6×6 k-mesh, 232 bands, k·p interpolation between the k-points): 5.2 min on 4 vCPUs (Intel Xeon)."]}}